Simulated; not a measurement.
{"formula": "C8H6Br4", "space_group": "P-1", "property": "electric field gradients and quadrupole couplings", "method": {"name": "r²SCAN+rVV10", "program": "dft", "known_error": "In our tests on 74 crystals, 83 quadrupole couplings of various elements lay typically 10% from the measured ones, and within 25% four times in five, though small ones can be far off."}, "notes": ["The gradients are for atoms at rest. Vzz is the tensor's principal value of largest size. A coupling is the size of eQVzz/h, for the isotope's tabulated quadrupole moment Q (Stone, IAEA, INDC(NDS)-0833, 2021). A site's number counts its element's sites in the structure's order.", "Our tests had no ²H. Where water or a CH₃, NH₃ or NH₄ group turns, a measured coupling is an average, and can be far smaller.", "The remaining notes are on the crystal's structure and ground state.", "In a crystal of molecules, the gap in r²SCAN+rVV10 was typically 35 to 45% narrower than by G₀W₀ in our tests."], "caution": "Some of these results are doubtful; see the notes after them.", "values": {"sites": {"C1": {"Vzz_1e21_V_per_m2": -4.24, "asymmetry": 0.75}, "C2": {"Vzz_1e21_V_per_m2": -4.52, "asymmetry": 0.69}, "C3": {"Vzz_1e21_V_per_m2": -1.78, "asymmetry": 1.0}, "C4": {"Vzz_1e21_V_per_m2": -1.84, "asymmetry": 0.83}, "C5": {"Vzz_1e21_V_per_m2": 2.94, "asymmetry": 0.25}, "C6": {"Vzz_1e21_V_per_m2": 2.89, "asymmetry": 0.2}, "C7": {"Vzz_1e21_V_per_m2": 3.29, "asymmetry": 0.03}, "C8": {"Vzz_1e21_V_per_m2": 3.23, "asymmetry": 0.07}, "H1": {"Vzz_1e21_V_per_m2": 2.73, "asymmetry": 0.01, "isotope": "2H", "quadrupole_coupling_size_MHz": 0.188, "highest_NQR_line_MHz": 0.142}, "H2": {"Vzz_1e21_V_per_m2": 2.69, "asymmetry": 0.01, "isotope": "2H", "quadrupole_coupling_size_MHz": 0.186, "highest_NQR_line_MHz": 0.14}, "H3": {"Vzz_1e21_V_per_m2": 2.85, "asymmetry": 0.08, "isotope": "2H", "quadrupole_coupling_size_MHz": 0.197, "highest_NQR_line_MHz": 0.152}, "H4": {"Vzz_1e21_V_per_m2": 2.84, "asymmetry": 0.08, "isotope": "2H", "quadrupole_coupling_size_MHz": 0.197, "highest_NQR_line_MHz": 0.151}, "H5": {"Vzz_1e21_V_per_m2": 2.85, "asymmetry": 0.06, "isotope": "2H", "quadrupole_coupling_size_MHz": 0.197, "highest_NQR_line_MHz": 0.15}, "H6": {"Vzz_1e21_V_per_m2": 2.86, "asymmetry": 0.06, "isotope": "2H", "quadrupole_coupling_size_MHz": 0.197, "highest_NQR_line_MHz": 0.151}, "Br1": {"Vzz_1e21_V_per_m2": 77.7, "asymmetry": 0.09, "Vzz_axis": "towards a neighbouring C", "isotope": "79Br", "quadrupole_coupling_size_MHz": 580, "highest_NQR_line_MHz": 290}, "Br2": {"Vzz_1e21_V_per_m2": 76.6, "asymmetry": 0.05, "Vzz_axis": "towards a neighbouring C", "isotope": "79Br", "quadrupole_coupling_size_MHz": 572, "highest_NQR_line_MHz": 286}, "Br3": {"Vzz_1e21_V_per_m2": 77.9, "asymmetry": 0.05, "Vzz_axis": "towards a neighbouring C", "isotope": "79Br", "quadrupole_coupling_size_MHz": 581, "highest_NQR_line_MHz": 291}, "Br4": {"Vzz_1e21_V_per_m2": 75.6, "asymmetry": 0.01, "Vzz_axis": "towards a neighbouring C", "isotope": "79Br", "quadrupole_coupling_size_MHz": 565, "highest_NQR_line_MHz": 282}}}, "structure": {"cell": {"a": 6.963, "b": 7.533, "c": 10.415, "alpha": 108.97, "beta": 97.16, "gamma": 90.1}, "sites": [["C", "2i", 0.1658, 0.4266, 0.1892], ["C", "2i", 0.1839, 0.056, 0.2444], ["C", "2i", 0.2045, 0.4102, 0.3283], ["C", "2i", 0.2203, 0.2396, 0.3557], ["C", "2i", 0.2313, 0.5787, 0.4382], ["C", "2i", 0.2674, 0.2426, 0.4904], ["C", "2i", 0.275, 0.5796, 0.5719], ["C", "2i", 0.2949, 0.4104, 0.5979], ["H", "2i", 0.1461, 0.0629, 0.1423], ["H", "2i", 0.1646, 0.572, 0.1925], ["H", "2i", 0.2181, 0.7104, 0.4174], ["H", "2i", 0.2823, 0.11, 0.5098], ["H", "2i", 0.2952, 0.7119, 0.6555], ["H", "2i", 0.3321, 0.4107, 0.7022], ["Br", "2i", 0.0356, 0.0835, 0.7259], ["Br", "2i", 0.0919, 0.6777, 0.9086], ["Br", "2i", 0.3679, 0.3172, 0.0748], ["Br", "2i", 0.4157, 0.9038, 0.2305]], "relaxed_in": "r²SCAN+rVV10", "starting_structure": "a measured one from the Crystallography Open Database"}, "ground_state": {"method": "r²SCAN+rVV10", "program": "dft", "energy_above_hull_meV_per_atom": 167, "magnetic_order": "none"}, "notes_on_the_results": {"notes": ["By Löwdin's projections, Br1's p orbital along the axis of Vzz holds 1.20 electrons, and the two across it 1.95 each on average; Br2's p orbital along the axis of Vzz holds 1.20 electrons, and the two across it 1.95 each on average; Br3's p orbital along the axis of Vzz holds 1.19 electrons, and the two across it 1.95 each on average. These counts move charge from anions to cations, so they compare only between sites with like neighbours, and to about 0.03 electron. In our tests such counts followed large changes of a gradient, but not always those of about 10%.", "Where the asymmetry is near 1, Vzz's sign and axis say little.", "The remaining notes are on the crystal's structure and ground state.", "Its volume ends 5% smaller than in the measured structure from which it began. The calculation leaves out thermal and zero-point expansion."]}, "run_times": {"this_property": ["r²SCAN+rVV10 single point with electric field gradients (36 atoms, 90 k-points): 17 s on 16 vCPUs (Intel Xeon).", "r²SCAN+rVV10 single point (36 atoms, 90 k-points): 33 s on 16 vCPUs (Intel Xeon).", "Together these used 13 vCPU-minutes."]}}